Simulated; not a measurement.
{"formula": "Sn2P2S6", "space_group": "Pc", "property": "vacancy", "of": {"defect": "P vacancy", "site": ["P", "2a", 0.3289, 0.1435, 0.7708], "charge": 0}, "method": {"name": "r²SCAN supercell, relaxed in a fixed cell", "program": "dft", "known_error": "In 25 pure metals the vacancy's energy was 0.3 eV from the measured one on average and up to 1.1 eV off, and five vacancies other than O's in compounds with a gap were 0.2 to 1.1 eV too low; no alloy or metallic compound was checked, and of magnetic compounds only two oxides, whose O vacancies were 0.3 and 0.9 eV too high."}, "notes": ["It is in a supercell of 60 atoms that repeats every 10.0 Å.", "In the compound the chemical potential of P is at most its element's, and wherever it is lower, the vacancy costs less by as much.", "Only the neutral defect was calculated, though in a crystal with a gap a charged one may cost less.", "An element's sites are numbered in the order in which the structure lists them.", "The values leave out spin–orbit coupling.", "The remaining notes are on the crystal's structure and ground state.", "The gap in r²SCAN is typically 20 to 30% too narrow, by our tests."], "caution": "The crystal's structure or ground state is in some doubt; see the notes after the results.", "values": {"formation_energy_with_its_atom_put_in_its_element_eV": 2.48, "the_same_with_no_atom_moved_eV": 6.62, "element_as": "black P (space group Cmce; measured enthalpies usually start from red P or else from white P, which lies higher)", "change_of_net_moment_muB": 1.0}, "structure": {"cell": {"a": 6.601, "b": 7.577, "c": 11.885, "beta": 123.88}, "sites": [["Sn", "2a", 0, 0.1042, 0], ["Sn", "2a", 0.4599, 0.3623, 0.5175], ["P", "2a", 0.08, 0.3628, 0.6414], ["P", "2a", 0.3289, 0.1435, 0.7708], ["S", "2a", 0.101, 0.0527, 0.2494], ["S", "2a", 0.3121, 0.4507, 0.1524], ["S", "2a", 0.4889, 0.0681, 0.6723], ["S", "2a", 0.5569, 0.2309, 0.9612], ["S", "2a", 0.8575, 0.2513, 0.4562], ["S", "2a", 0.905, 0.4525, 0.726]], "relaxed_in": "r²SCAN", "starting_structure": "a measured one from the Crystallography Open Database"}, "ground_state": {"method": "r²SCAN", "program": "dft", "energy_above_hull_meV_per_atom": 0, "magnetic_order": "none"}, "notes_on_the_results": {"notes": ["Of the sites that DFT relaxed, the cheapest is P2.", "Relaxing moves the nearest atoms: 3 S by between 1.46 Å inwards and 0.18 Å outwards; 1 P by 0.07 Å inwards. The distances that shorten by 0.4 Å or more, to under 3.6 Å, are 1 S–S from 3.40 to 2.02 Å, 1 P–S from 3.47 to 2.19 Å, 1 S–S from 3.43 to 2.74 Å, 1 S–Sn from 5.25 to 3.46 Å, 2 S–S from 3.94 to 3.30 Å and 1 S–S from 5.14 to 3.43 Å.", "The crystal's gap in r²SCAN is 2.38 eV, and the vacancy leaves 1.0 electrons in it, about 0.3 eV above the valence band, and 1.0 empty states in it, about 1.3 eV above the valence band. Further filled levels lie up to about 0.2 eV above the valence band.", "A learned potential (PET-OMat) gave DFT its first guesses. It also pushed the atoms around this vacancy to look for other minima, and the lowest that it reached in that way led DFT to a higher form. 12 further starting structures for DFT had a new bond between two of the vacancy's anions, or one anion moved into the empty site. One of the second kind gave the lowest form. Also relaxed: P1 from its first guess, 0.03 eV higher (its largest move is S's 1.65 Å, its shortest new contact is S–S at 2.01 Å and its highest filled level lies about 0.4 eV above the valence band); P2 from a pushed guess, 0.05 eV higher (its largest move is S's 1.54 Å, its shortest new contact is S–S at 2.01 Å and its highest filled level lies about 0.3 eV above the valence band); P2 from a starting structure with bonded anions, 0.09 eV higher (its largest move is S's 1.63 Å, its shortest new contact is S–S at 2.02 Å and its highest filled level lies about 0.4 eV above the valence band); P1 from a pushed guess, 0.15 eV higher; P2 from a starting structure with bonded anions, 0.23 eV higher; P1 from a starting structure with bonded anions, 0.23 eV higher; P2 from its first guess, 0.26 eV higher; P1 from a starting structure with bonded anions, 0.50 eV higher; P1 from a starting structure with an anion in the empty site, 0.55 eV higher; P2 from the undistorted crystal, 0.90 eV higher; P2 from a starting structure with bonded anions, 1.25 eV higher.", "The remaining notes are on the crystal's structure and ground state.", "Its volume ends 8% larger than in the measured structure from which it began, which is beyond the usual error."]}, "run_times": {"this_property": ["The learned potential PET-OMat, relaxations of a supercell with a vacancy (59 atoms, 2 defect positions): 1.8 min on 16 vCPUs (AMD EPYC).", "r²SCAN relaxation in a fixed cell, 36 runs (4 k-points): from 23 s (60 atoms, 7 steps) to 62 s (59 atoms, 18 steps) on 16 vCPUs (AMD EPYC), summing to 28 min.", "r²SCAN single point, 43 runs (59 atoms, spin-polarised): from 18 s (4 k-points) to 59 s (18 k-points) on 16 vCPUs (AMD EPYC), summing to 18 min.", "r²SCAN single point, 2 runs (20 atoms): 14 s (12 k-points) and 37 s (54 k-points) on 4 vCPUs (AMD EPYC).", "Together these used 13 vCPU-hours.", "Its runs, timed or not, include those on the perfect crystal, but not any shared ones behind its element's energy."]}}